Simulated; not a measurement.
{"formula": "Zr2Se3S3", "space_group": "Pm", "property": "Raman spectrum", "method": {"name": "harmonic modes at Γ, from force constants by displacements in r²SCAN+rVV10, and Born charges and Raman tensors by perturbation theory in r²SCAN, with Placzek's formula for a powder's areas at 532 nm and 300 K, off resonance", "program": "The DFT code, with our own scripts for the modes, their symmetries and their areas", "known_error": "In our tests on 40 insulators, half of 110 measured Raman lines were met within 1.4%, and nine in ten within 7%; the line of largest area was the one that is measured strongest in 8 of 10 crystals (whose spectra we took from memory), and no efficiency was set against a measured one."}, "notes": ["Strongest means of largest area. Widths aren't calculated, and a narrow line may stand taller.", "Only a few kinds of bond are examined in naming a mode's motion, so it may also stretch others.", "Polar modes are given at their transverse frequencies, with only the Raman area that is scattered within about 15 cm⁻¹ of those. Their longitudinal and oblique waves scatter at other frequencies, and are left out of the lines, the total and the shares.", "Stability away from Γ wasn't calculated."], "caution": "Some of these results are doubtful; see the notes after them.", "structure": {"cell": {"a": 5.344, "b": 3.707, "c": 9.338, "beta": 97.82}, "sites": [["Zr", "1a", 0, 0, 0], ["Zr", "1b", 0.4259, 0.5, 0.6782], ["Se", "1a", 0.1746, 0, 0.495], ["Se", "1a", 0.4753, 0, 0.8962], ["Se", "1b", 0.9498, 0.5, 0.7826], ["S", "1a", 0.5941, 0, 0.5193], ["S", "1b", 0.2358, 0.5, 0.1633], ["S", "1b", 0.8482, 0.5, 0.1671]], "relaxed_in": "r²SCAN+rVV10", "starting_structure": "a calculated one from the Materials Project"}, "values": {"lines_allowed_by_symmetry": 21, "strongest_line_cm-1": 417, "strongest_line_percent_of_area": 29, "strongest_line_efficiency_1e-9_per_cm_per_sr": 5600, "total_efficiency_1e-9_per_cm_per_sr": 19000, "lines": [{"frequency_cm-1": 71, "symmetry": "A′", "area_percent_of_strongest": 4, "kinetic_energy_and_motion": "Se 51%, S 29%, Zr 20%"}, {"frequency_cm-1": 81, "symmetry": "A″", "area_percent_of_strongest": 3, "kinetic_energy_and_motion": "Se 49%, Zr 33%, S 18%"}, {"frequency_cm-1": 91, "symmetry": "A′", "area_percent_of_strongest": 6, "kinetic_energy_and_motion": "S 46%, Se 35%, Zr 19%"}, {"frequency_cm-1": 108, "symmetry": "A″", "area_percent_of_strongest": 4, "kinetic_energy_and_motion": "Se 51%, S 33%, Zr 16%; turns SeS groups"}, {"frequency_cm-1": 120, "symmetry": "A′", "area_percent_of_strongest": 6, "kinetic_energy_and_motion": "S 57%, Zr 23%, Se 20%"}, {"frequency_cm-1": 129, "symmetry": "A′", "area_percent_of_strongest": 27, "kinetic_energy_and_motion": "Zr 40%, S 33%, Se 27%"}, {"frequency_cm-1": 135, "symmetry": "A″", "area_percent_of_strongest": 26, "kinetic_energy_and_motion": "Se 85%; stretches Zr–Se"}, {"frequency_cm-1": 145, "symmetry": "A″", "area_percent_of_strongest": "<1", "kinetic_energy_and_motion": "Se 63%, S 23%; stretches Zr–Se"}, {"frequency_cm-1": 156, "symmetry": "A″", "area_percent_of_strongest": 4, "kinetic_energy_and_motion": "S 99%; turns S₂ groups"}, {"frequency_cm-1": 169, "symmetry": "A′", "area_percent_of_strongest": 6, "kinetic_energy_and_motion": "Se 72%, S 17%; stretches Zr–Se"}, {"frequency_cm-1": 195, "symmetry": "A′", "area_percent_of_strongest": 31, "kinetic_energy_and_motion": "Se 75%, S 18%; stretches Zr–Se"}, {"frequency_cm-1": 202, "symmetry": "A′", "area_percent_of_strongest": 3, "kinetic_energy_and_motion": "Se 85%; stretches Zr–Se"}, {"frequency_cm-1": 215, "symmetry": "A′", "area_percent_of_strongest": 12, "kinetic_energy_and_motion": "Se 59%, S 30%; stretches Zr–Se"}, {"frequency_cm-1": 223, "symmetry": "A″", "area_percent_of_strongest": 8, "kinetic_energy_and_motion": "Zr 49%, S 45%; stretches Zr–S and Zr–Se"}, {"frequency_cm-1": 237, "symmetry": "A″", "area_percent_of_strongest": 5, "kinetic_energy_and_motion": "S 55%, Zr 44%; shifts S₂ groups"}, {"frequency_cm-1": 248, "symmetry": "A′", "area_percent_of_strongest": 7, "kinetic_energy_and_motion": "Zr 46%, Se 37%, S 17%; stretches Zr–Se"}, {"frequency_cm-1": 266, "symmetry": "A′", "area_percent_of_strongest": 57, "kinetic_energy_and_motion": "Zr 53%, S 32%, Se 15%; stretches Zr–Se"}, {"frequency_cm-1": 276, "symmetry": "A′", "area_percent_of_strongest": 5, "kinetic_energy_and_motion": "S 58%, Zr 37%; stretches Zr–S and Zr–Se"}, {"frequency_cm-1": 286, "symmetry": "A′", "area_percent_of_strongest": 6, "kinetic_energy_and_motion": "Zr 53%, S 41%; stretches Zr–S and Zr–Se"}, {"frequency_cm-1": 417, "symmetry": "A′", "area_percent_of_strongest": 100, "kinetic_energy_and_motion": "S 75%, Se 21%; stretches Se–S"}, {"frequency_cm-1": 528, "symmetry": "A′", "area_percent_of_strongest": 21, "kinetic_energy_and_motion": "S 99%; stretches S–S"}], "optical_modes_by_where_symmetry_allows_them": {"Raman and infrared": "14A′ + 7A″"}, "mean_electronic_permittivity": 7.91}, "ground_state": {"method": "r²SCAN+rVV10", "program": "dft", "energy_above_hull_meV_per_atom": 50, "magnetic_order": "none"}, "notes_on_the_results": {"notes": ["In the vibration at 417 cm⁻¹, with the largest move of an atom taken as 0.1 Å, the first-order changes of length include +0.13 Å for Se–S (2.22 Å long), 0.00 to +0.06 Å for Zr–S (2.61 to 2.62 Å long) and −0.01 to +0.02 Å for Zr–Se (2.74 to 2.85 Å long, and changing most at 2.75).", "For the three strongest lines, the sites with at least 15% of the kinetic energy are: S1 (75%) and Se1 (21%) in the A′ line at 417 cm⁻¹; Zr2 (52%) and S1 (28%) in the A′ line at 266 cm⁻¹; Se2 (53%) and Se3 (19%) in the A′ line at 195 cm⁻¹. An element's sites are numbered in the structure's order.", "With a least direct gap of only 0.94 eV in r²SCAN+rVV10, the Raman strengths are rough, and in our test a gap of 1.2 eV gave ZnO the wrong strongest line. They grow fast as a gap narrows, so any error in the gap shows in them, and a laser of 2.33 eV that is near the real gap, or above it, gives other strengths, by resonance.", "The remaining notes are on the crystal's structure and ground state.", "At its size, the gap in r²SCAN+rVV10 is typically 20 to 40% too narrow, by our tests, and can be under half the real one."]}, "run_times": {"this_property": ["r²SCAN+rVV10 finite-difference Γ-point phonons with their ground state (8 atoms, 126 k-points): 8.0 min on 4 vCPUs (Intel Xeon Platinum 8488C).", "r²SCAN DFPT permittivity and Born charges with their ground state (8 atoms, 126 k-points, 480-point k-mesh for the density and further k-points of its own for the field's response): 92 s on 16 vCPUs (AMD EPYC).", "r²SCAN DFPT Raman tensors and χ⁽²⁾ with their ground state (8 atoms, 90 k-points, 840-point k-mesh for the density and further k-points of its own for the field's response): 7.8 min on 16 vCPUs (AMD EPYC).", "Together these used 3.0 vCPU-hours."]}}